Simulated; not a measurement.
{"subject": "GaAlAs₂ with Te on 3.12% of the As sites (6.8×10²⁰ cm⁻³)", "series": ["Dopants on 3.12% of the As sites of GaAlAs₂ (6.8×10²⁰ cm⁻³)", "Te on As in GaAlAs₂"], "host": {"name": "GaAlAs₂", "space_group": "P-4m2", "conventional_vectors_ang": {"a": [0.0, -4.014, 0.0], "b": [4.014, 0.0, 0.0], "c": [0.0, 0.0, 5.669]}, "about": "Its lattice was relaxed beforehand in our DFT code, with r²SCAN. It's an ordered model of an alloy whose real crystals are usually disordered.", "conduction_edge_at": "R", "valence_edge_at": "Γ"}, "cell": {"about": "One neutral dopant in a periodic cell with the undoped lattice, so the dopants form an ordered array, all of them substitutional, with no pairs, clusters or compensating defects. It doesn't show whether so much can be dissolved, or how much of it would be active in a real sample. In particular, one neutral dopant can't form a negative DX centre by taking another's electron.", "formula": "Ga16Al16As31Te", "nearest_dopants_apart_ang": 11.4, "vectors_ang": [[8.028, 8.028, 0.0], [-8.028, 8.028, 0.0], [0.0, 8.028, 11.338]]}, "structure": {"method": "r²SCAN in VASP 6.6.1 (our patched build), on a k-mesh of 3×3×3, through Γ, with our own optimiser. PBEsol first relaxed 6 starts with no symmetry in a cell of 64 atoms: the dopant on its site, with its neighbours moved out or in, with a bond broken in either of two ways, and shaken. r²SCAN then relaxed the lowest few there, each with the symmetry that it nearly had, and the best once more with no symmetry and a bond stretched. A form with less symmetry is taken only if it's lower by about 0.03 eV. In r²SCAN, a dopant whose valence differs from the replaced atom's began with a moment, and unless one is given lost it, or was lower without it. A hybrid's own relaxation, which wasn't run, might trap a carrier that this leaves free.", "site": "As site, beside 2 Al and 2 Ga", "point_group": "mm2", "keeps_the_site's_symmetry": true, "dopant's_move_ang": 0.01, "bonds_ang": ["Al 2.666", "Al 2.666", "Ga 2.699", "Ga 2.699"], "the_replaced_atom's_bonds_ang": ["Al 2.454", "Al 2.454", "Ga 2.460", "Ga 2.460"], "atoms_near_the_dopant_ang": ["Te 0.000 0.000 0.000", "Al 2.177 0.000 1.540", "Al -2.177 0.000 1.540", "Ga 0.000 -2.205 -1.556", "Ga 0.000 2.205 -1.556", "As 2.016 -2.032 2.854", "As -2.016 2.032 2.854", "As 2.016 2.032 2.854", "As -2.016 -2.032 2.854", "As 4.048 0.000 -0.007", "As -4.048 0.000 -0.007", "As 0.000 4.055 0.023", "As 0.000 -4.055 0.023", "As -2.037 -2.018 -2.874", "As 2.037 -2.018 -2.874", "As -2.037 2.018 -2.874", "As 2.037 2.018 -2.874"]}, "lattice_strain": {"method": "r²SCAN in VASP 6.6.1 (our patched build): the doped cell's stress, less the undoped cell's and corrected for the plane waves' cutoff and the forces left on its atoms, over the host's stiffness. This is the strain that would free the cell, to first order, averaged over the dopant's orientations. It includes the free carriers' own effect. The bands below are at the undoped lattice, and the gap's further change is the undoped host's under this strain, in r²SCAN.", "known_error": "Against measured lattices, for 17 dopants in Si, Ge, diamond, GaAs, GaSb and two oxides, the median error in the strain over the dopants' density was 0.25 Å³, or 9%, with every sign right, which passed our check. In those oxides, Nb's in SrTiO₃ was 1% too large, and Sn's in In₂O₃ 37% too small. It has no layered host. ", "mean_linear_strain_percent": 0.361, "by_axis_percent": {"across c": 0.339, "along c": 0.405}, "linear_strain_over_the_dopants'_density_ang3": 5.28, "gap's_further_change_eV": -0.037}, "bands": {"method": "Each method is a self-consistent run in VASP 6.6.1 (our patched build) on the structure above, with a Gaussian smearing of 0.08 eV and no spin–orbit coupling. Our own script unfolds its orbitals by projecting them on the host's Bloch states. A doped cell's band edge is where most of the weight of the host's edge state has gone, so the dopant's own states may lie in the gap beyond it. Where the dopant splits degenerate states, an edge or valley is the mean of those that fold onto one k-point of the cell. Changes are from the same cell with no dopant, and an edge's own shift is against the mean potential at the cores of the host's atoms beyond the dopant's neighbours. A share on an atom is that of the weight within all the atoms' spheres. Carriers count as free where over half of their orbital (or 35%, if that gives a whole number of them) lies on the host's few states nearest the edge, or nearly all on its nearest dozen, and the edge itself holds some. Two filled orbitals that share one such state evenly count as one. The plane waves reach 430 eV, with the PAW files Al_GW, As_GW, Ga_d_GW and Te_GW. The undoped host's Fermi surface for that many carriers comes from fine k-meshes of its primitive cell, in the same method, at 0 K, and gives the rigid bands' values. The unfolded band's shift and slope at 4 pairs of k-points then give the values with the dopant, and those with the same carriers in a uniform background in its place. Those points lie away from the array's Bragg planes, on HSE06's surface for the nearest of 0.5, 1, 2 or 3 carriers in the cell. An ordered array also slows an orbital just by mixing in the host's states that it folds nearby, as a random alloy wouldn't. So the slope is divided by that which the same mixture of up to 14 of the nearest would have in the rigid bands. The Fermi level and the edges keep the array's repulsion between those states, except among nearly level ones, whose mean is taken. The optical mass is ne²/ε₀ωp², with ωp unscreened, so a measured plasma edge lies lower by about √ε∞. It has no enhancement by phonons. None of these functionals has the carriers' dynamical screening, which narrows a real doped crystal's gap, and only the hybrid has part of their exchange. The absorption edge is the lowest vertical transition that the carriers don't block, whether or not it's allowed, with no excitons or band tails. The band that holds no carriers is taken to shift as its edge does. The array folds host states near the conduction edge onto each other, and the dopant's self-consistent potential mixes them. The scattering potential is the root-mean-square matrix element between those that first become nearly level, about 0.00 eV from the edge and 1.11 Å⁻¹ apart, times the cell's volume. Where a second band is nearly level at the same wavevector, the mean includes the element with it too, which may be zero by symmetry. In the Born approximation the rate of scattering between them goes as its square. It isn't a mobility, and says nothing of scattering between other states. It's left out where the dopant mixes them strongly with further levels.", "known_error": "The masses missed our check against measured plasma energies: for 10 pairs of host and dopant, HSE06's median error was 32%, and the meta-GGAs' 19 to 34%. In HSE06, Mo in In₂O₃ got no mass, and counts as a miss. P in Ge was within 1%, Sn in In₂O₃ about 10% too light, C in GaAs 45% too heavy, and Nb in SrTiO₃ 65% too light. Two labs' masses for Al in ZnO themselves differ by a factor of 1.8. The rise of the absorption edge, or of the Fermi level over the valence edge, missed our check: for 10 donors in oxides and GaN, HSE06's was always above the measured one, by a median of 0.24 eV, or 82%, and the meta-GGAs' by 0.23 to 0.29 eV. It had the right order in 39 of the 41 pairs of one lab's samples that differ by over 0.05 eV. The gap's narrowing by carriers missed our check: for Si in β-Ga₂O₃ and Zn in GaAs, HSE06 gave only about 12% of that inferred from measurements, and the meta-GGAs about 5%. In our tests on F in ZnO and Al in Si, a cutoff of 620 eV with finer grids moved the meta-GGAs' change of gap, Fermi level and mass by at most 1%. For Al in 54 atoms of Si, a finer k-mesh moved HSE06's by 3%, 1% and under 1%. The array's shape matters. For 147 dopants in two shapes of cell, scaled to one concentration, r²SCAN's change of gap differed by a median of 0.012 eV (28% of it), and for one in ten by over 0.04 eV, or more than its own size. Between two shapes of cell, for 120 donors and acceptors in r²SCAN, the dopant's effect on the Fermi level differed by a median of 0.006 eV (2% of its depth), and for one in ten by over 0.04 eV (9%). Its effect on the mass differed by under 4% of the mass for nine in ten. ", "HSE06, a screened hybrid": {"k_mesh": "2×2×2, shifted off Γ", "spin": "It was run without spin.", "outcome": "Each dopant gives 1 free electron to the host's conduction band, or 6.8×10²⁰ cm⁻³.", "undoped_gap_eV": 1.825, "gap_change_eV": -0.004, "conduction_edge": {"shift_eV": -0.055, "weight_kept_percent": 99, "on_the_dopant_percent": 1.3, "split_between": [{"shift_eV": -0.063, "weight_percent": 86}, {"shift_eV": -0.001, "weight_percent": 13}]}, "valence_edge": {"shift_eV": -0.051, "weight_kept_percent": 100, "on_the_dopant_percent": 2.8}, "next_valleys": [{"band": "conduction", "at": "Γ", "from_the_edge_when_undoped_eV": 0.051, "change_eV": -0.01}, {"band": "conduction", "at": "0.94 of the way from Γ to M", "from_the_edge_when_undoped_eV": 0.254, "change_eV": -0.014}], "free_electrons": {"with_the_dopant": {"fermi_level_above_the_conduction_edge_eV": 0.381, "fermi_level_above_the_valence_edge_eV": 2.202, "absorption_edge's_rise_eV": 0.33, "optical_mass_in_electron_masses": 0.322, "unscreened_plasma_energy_eV": 1.71}, "undoped_in_a_uniform_background": {"gap_change_eV": -0.018, "fermi_level_above_the_conduction_edge_eV": 0.395, "absorption_edge's_rise_eV": 0.33, "optical_mass_in_electron_masses": 0.322, "unscreened_plasma_energy_eV": 1.71}, "undoped_with_rigid_bands": {"fermi_level_above_the_conduction_edge_eV": 0.4, "absorption_edge's_rise_eV": 0.353, "optical_mass_in_electron_masses": 0.324, "optical_mass_by_axis": {"across c": 0.306, "along c": 0.367}, "unscreened_plasma_energy_eV": 1.71, "states_at_the_fermi_level_per_eV_cm3": 4.9e+21}}, "band_at_the_fermi_surface": {"slope_over_the_undoped_band's": 1.01, "at_each_pair_of_k_points": [1.0, 1.01, 1.01, 1.0], "with_only_the_seven_nearest_put_down_to_the_array": 1.01, "with_the_array's_own_slowing": 1.0, "weight_kept_percent": 98, "on_the_dopant_percent": 2.6, "mostly_in_its_shell": "d", "on_the_replaced_atom_when_undoped_percent": 1.1}, "scattering_potential_for_electrons_eV_ang3": 20.0}, "r²SCAN, a meta-GGA": {"k_mesh": "5×5×5, through Γ", "spin": "It was run without spin.", "outcome": "Each dopant gives 1 free electron to the host's conduction band, or 6.8×10²⁰ cm⁻³.", "undoped_gap_eV": 1.448, "gap_change_eV": 0.009, "conduction_edge": {"shift_eV": -0.044, "weight_kept_percent": 99, "on_the_dopant_percent": 1.4}, "valence_edge": {"shift_eV": -0.053, "weight_kept_percent": 100, "on_the_dopant_percent": 2.8}, "next_valleys": [{"band": "conduction", "at": "Γ", "from_the_edge_when_undoped_eV": 0.074, "change_eV": 0.002}, {"band": "conduction", "at": "0.94 of the way from Γ to M", "from_the_edge_when_undoped_eV": 0.304, "change_eV": -0.019}], "free_electrons": {"with_the_dopant": {"fermi_level_above_the_conduction_edge_eV": 0.42, "fermi_level_above_the_valence_edge_eV": 1.878, "absorption_edge's_rise_eV": 0.358, "optical_mass_in_electron_masses": 0.326, "unscreened_plasma_energy_eV": 1.7}, "undoped_in_a_uniform_background": {"gap_change_eV": -0.003, "fermi_level_above_the_conduction_edge_eV": 0.434, "absorption_edge's_rise_eV": 0.36, "optical_mass_in_electron_masses": 0.327, "unscreened_plasma_energy_eV": 1.7}, "undoped_with_rigid_bands": {"fermi_level_above_the_conduction_edge_eV": 0.44, "absorption_edge's_rise_eV": 0.368, "optical_mass_in_electron_masses": 0.328, "optical_mass_by_axis": {"across c": 0.305, "along c": 0.386}, "unscreened_plasma_energy_eV": 1.7, "states_at_the_fermi_level_per_eV_cm3": 5e+21}, "rigid_bands'_change_with_spin_orbit_coupling": {"fermi_level's_depth_eV": -0.001, "optical_mass_percent": 0}}, "band_at_the_fermi_surface": {"slope_over_the_undoped_band's": 1.01, "at_each_pair_of_k_points": [1.0, 1.01, 1.0, 1.01], "with_only_the_seven_nearest_put_down_to_the_array": 1.01, "with_the_array's_own_slowing": 0.99, "weight_kept_percent": 98, "on_the_dopant_percent": 2.6, "mostly_in_its_shell": "d", "on_the_replaced_atom_when_undoped_percent": 1.1}, "scattering_potential_for_electrons_eV_ang3": 15.0}, "TASK, a meta-GGA made for band gaps": {"k_mesh": "5×5×5, through Γ", "spin": "It was run without spin.", "outcome": "Each dopant gives 1 free electron to the host's conduction band, or 6.8×10²⁰ cm⁻³.", "undoped_gap_eV": 1.996, "gap_change_eV": -0.006, "conduction_edge": {"shift_eV": -0.062, "weight_kept_percent": 99, "on_the_dopant_percent": 1.7}, "valence_edge": {"shift_eV": -0.056, "weight_kept_percent": 99, "on_the_dopant_percent": 2.6}, "next_valleys": [{"band": "conduction", "at": "Γ", "from_the_edge_when_undoped_eV": 0.16, "change_eV": -0.004}, {"band": "conduction", "at": "0.94 of the way from Γ to M", "from_the_edge_when_undoped_eV": 0.352, "change_eV": -0.021}], "free_electrons": {"with_the_dopant": {"fermi_level_above_the_conduction_edge_eV": 0.442, "fermi_level_above_the_valence_edge_eV": 2.433, "optical_mass_in_electron_masses": 0.336, "unscreened_plasma_energy_eV": 1.68}, "undoped_in_a_uniform_background": {"gap_change_eV": -0.017, "fermi_level_above_the_conduction_edge_eV": 0.459, "optical_mass_in_electron_masses": 0.335, "unscreened_plasma_energy_eV": 1.68}, "undoped_with_rigid_bands": {"fermi_level_above_the_conduction_edge_eV": 0.464, "optical_mass_in_electron_masses": 0.336, "optical_mass_by_axis": {"across c": 0.318, "along c": 0.378}, "unscreened_plasma_energy_eV": 1.68, "states_at_the_fermi_level_per_eV_cm3": 4.3e+21}}, "band_at_the_fermi_surface": {"slope_over_the_undoped_band's": 1.0, "at_each_pair_of_k_points": [0.99, 1.01, 1.01, 1.0], "with_only_the_seven_nearest_put_down_to_the_array": 1.0, "with_the_array's_own_slowing": 1.0, "weight_kept_percent": 98, "on_the_dopant_percent": 2.9, "mostly_in_its_shell": "p", "on_the_replaced_atom_when_undoped_percent": 1.2}, "scattering_potential_for_electrons_eV_ang3": 13.0}, "LAK, a meta-GGA made for gaps and bonding": {"k_mesh": "5×5×5, through Γ", "spin": "It was run without spin.", "outcome": "Each dopant gives 1 free electron to the host's conduction band, or 6.8×10²⁰ cm⁻³.", "undoped_gap_eV": 1.811, "gap_change_eV": 0.002, "conduction_edge": {"shift_eV": -0.049, "weight_kept_percent": 99, "on_the_dopant_percent": 1.9}, "valence_edge": {"shift_eV": -0.051, "weight_kept_percent": 100, "on_the_dopant_percent": 2.7}, "next_valleys": [{"band": "conduction", "at": "Γ", "from_the_edge_when_undoped_eV": 0.143, "change_eV": -0.009}, {"band": "conduction", "at": "0.94 of the way from Γ to M", "from_the_edge_when_undoped_eV": 0.248, "change_eV": -0.013}], "free_electrons": {"with_the_dopant": {"fermi_level_above_the_conduction_edge_eV": 0.374, "fermi_level_above_the_valence_edge_eV": 2.187, "absorption_edge's_rise_eV": 0.234, "optical_mass_in_electron_masses": 0.352, "unscreened_plasma_energy_eV": 1.64}, "undoped_in_a_uniform_background": {"gap_change_eV": -0.003, "fermi_level_above_the_conduction_edge_eV": 0.388, "absorption_edge's_rise_eV": 0.244, "optical_mass_in_electron_masses": 0.353, "unscreened_plasma_energy_eV": 1.64}, "undoped_with_rigid_bands": {"fermi_level_above_the_conduction_edge_eV": 0.391, "absorption_edge's_rise_eV": 0.25, "optical_mass_in_electron_masses": 0.353, "optical_mass_by_axis": {"across c": 0.335, "along c": 0.395}, "unscreened_plasma_energy_eV": 1.64, "states_at_the_fermi_level_per_eV_cm3": 5.3e+21}}, "band_at_the_fermi_surface": {"slope_over_the_undoped_band's": 1.0, "at_each_pair_of_k_points": [0.99, 1.0, 1.0, 1.0], "with_only_the_seven_nearest_put_down_to_the_array": 1.0, "with_the_array's_own_slowing": 0.99, "weight_kept_percent": 98, "on_the_dopant_percent": 2.9, "mostly_in_its_shell": "d", "on_the_replaced_atom_when_undoped_percent": 1.1}, "scattering_potential_for_electrons_eV_ang3": 13.0}, "agreement": "The methods agree on the number of free carriers. At the undoped lattice the gap changes by no more than 0.01 eV in HSE06, r²SCAN, TASK and LAK. Against the rigid bands', the optical mass changes by no more than 8% in HSE06, r²SCAN, TASK and LAK."}, "run_times": ["PBEsol relaxation of a doped cell in VASP, 6 runs (64 atoms): 169 to 355 s each on 8 vCPUs (AMD EPYC, Intel Xeon).", "r²SCAN relaxation of a doped cell in VASP, 2 runs (64 atoms): 1,471 to 5,103 s each on 32 vCPUs (Intel Xeon).", "r²SCAN bands of the doped cell in VASP (64 atoms): 968 s on 32 vCPUs (AMD EPYC).", "r²SCAN stress of the doped cell in VASP (64 atoms): 2,854 s on 32 vCPUs (Intel Xeon).", "r²SCAN stress of the undoped cell in VASP (64 atoms): 1,414 s on 32 vCPUs (AMD EPYC).", "r²SCAN bands of the undoped cell in VASP (64 atoms): 1,501 s on 32 vCPUs (AMD EPYC).", "r²SCAN bands of the undoped cell with carriers in a uniform background in VASP (64 atoms): 1,294 s on 32 vCPUs (AMD EPYC).", "TASK bands of the doped cell in VASP (64 atoms): 2,340 s on 32 vCPUs (AMD EPYC).", "TASK bands of the undoped cell in VASP (64 atoms): 2,260 s on 32 vCPUs (Intel Xeon).", "TASK bands of the undoped cell with carriers in a uniform background in VASP (64 atoms): 1,505 s on 32 vCPUs (AMD EPYC).", "LAK bands of the doped cell in VASP (64 atoms): 1,373 s on 32 vCPUs (AMD EPYC).", "LAK bands of the undoped cell in VASP (64 atoms): 807 s on 32 vCPUs (AMD EPYC).", "LAK bands of the undoped cell with carriers in a uniform background in VASP (64 atoms): 1,355 s on 32 vCPUs (AMD EPYC).", "HSE06 bands of the doped cell in VASP (64 atoms): 5,906 s on 32 vCPUs (Intel Xeon).", "HSE06 bands of the undoped cell in VASP (64 atoms): 5,995 s on 32 vCPUs (AMD EPYC).", "HSE06 bands of the undoped cell with carriers in a uniform background in VASP (64 atoms): 5,179 s on 32 vCPUs (AMD EPYC)."]}